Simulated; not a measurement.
{"formula": "NiPdSb", "space_group": "P4/nmm", "property": "optical response and colour of a metal", "method": {"name": "r²SCAN", "program": "dft", "known_error": "In our tests on 21 metals, its reflectance near 633 nm missed the measured one by 4 percentage points in the median, but by 19 to 28 in copper, TiN and AuAl₂, and in an earlier test by 38 in VN."}, "notes": ["The spectrum is that of independent particles, without local fields or spin–orbit coupling. The free electrons' damping isn't calculated, but taken as 0.1 eV. The transitions between bands are smeared by 0.1 eV, and their lifetimes, which would smooth peaks and dips, are left out.", "A reflectance is a flat surface's at normal incidence, and the colour is that of its mirror reflection in daylight. They and ε are means over polarisations. The film is free-standing and has that mean ε, and the sunlight is AM1.5G. The sphere is far smaller than the wavelength, and a value for a range is a mean over photon energy. The dip is the lowest clear local minimum from 390 to 750 nm, and its place is only rough.", "The lowest plasmon is taken as the first energy at which ε₁ rises through zero with an ε₂ under 2, or under 5 if that zero is sharp. The strongest peak of energy loss can lie far higher. Over 8 eV ε₁ often grazes zero, so the plasmon can be many eV wide, and another zero could have counted. Its energy hasn't been tested against measurement."], "structure": {"origin_choice": 2, "cell": {"a": 3.975, "c": 6.186}, "sites": [["Ni", "2a", 0.75, 0.25, 0], ["Pd", "2c", 0.25, 0.25, 0.3021], ["Sb", "2c", 0.25, 0.25, 0.7373]], "relaxed_in": "r²SCAN", "starting_structure": "a calculated one from the Alexandria database"}, "values": {"unscreened_plasma_energy_of_free_electrons_eV": 5.62, "least_unscreened_plasma_energy_over_polarisations_eV": 4.06, "polarisation_of_plasmon_and_onset": "across c", "lowest_plasmon_eV": 15.36, "interband_onset_eV": null, "reflectance_percent": {"450 nm": 42, "550 nm": 47, "633 nm": 57, "650 nm": 58}, "permittivity_at_633_nm": {"ε1": -5.8, "ε2": 11}, "dip_in_reflectance": {"wavelength_nm": 470, "reflectance_percent": 40}, "interband_ε2": {"0.5 eV": 31, "0.75 eV": 53, "1 eV": 33, "1.25 eV": 20, "1.5 eV": 16, "2 eV": 11, "3 eV": 12, "5 eV": 7.7}, "plasmonic_quality_−ε1/ε2_at_633_nm": 0.51, "colour_CIELAB": {"L*": 75, "a*": 6, "b*": 7, "C*": 9}, "sunlight_absorbed_by_an_opaque_piece_percent": 37, "daylight_through_a_10_nm_film_percent": 40, "width_of_hyperbolic_range_eV": 0.0, "absorption_of_a_small_sphere_in_water_um2_per_um3": {"400 to 700 nm": 21, "700 to 1350 nm": 5.5}, "mean_interband_ε2_from_800_to_2500_nm": 31}, "ground_state": {"method": "r²SCAN", "program": "dft", "energy_above_hull_meV_per_atom": 47, "magnetic_order": "none"}, "notes_on_the_results": {"notes": ["The free electrons' plasma energy is 5.62 eV (6.3 across c and 4.1 along c). The plasmon is given for light polarised across c, where the crystal conducts best. That polarisation's ε₁ first rises through zero at 2.57 eV, but with an ε₂ of 9.7 that is too damped to count as a plasmon. The lowest zero that is sharp, or has little loss, is the plasmon at 15.36 eV.", "Up to 8 eV, the mean ε₂ of the transitions between bands has local peaks of 56 at 0.8 eV, 13 at 2.9 eV and 9.0 at 5.4 eV. For light polarised across c, the ε₂ of the transitions between bands is already over 1 at 0.3 eV, the lowest energy that is looked at, so no onset is given. A clear window, in which it stays under 1 just above the plasmon, is looked for only where the plasmon lies under 5 eV.", "At 633 nm, depending on the polarisation, it reflects 60% across c and 51% along c, a contrast of 9 points.", "Between 0.5 and 5 eV, a small sphere of it in water absorbs with its most prominent peak at 4.07 eV, where its cross-section for each volume is 53 μm² per μm³ and ε is −1.0 + 6.9i for the polarisation that absorbs most. The sphere's plasmon needs ε₁ near −3.5 and a small ε₂.", "From 2.88 eV to 3.30 eV, ε₁ is negative for one polarisation and positive for another, and that is the widest of several such stretches. But to count as hyperbolic it has to be larger in size than ε₂ in both, and no such range is 0.05 eV wide. Within that stretch it comes nearest at 3.13 eV, where ε is −1.2 + 11i across c and 1.3 + 12i along c."]}, "run_times": {"this_property": ["r²SCAN single point with independent-particle optics (6 atoms, 640 k-points, 320-point k-mesh for the optics, 104 bands, k·p interpolation between the k-points): 64 s on 4 vCPUs (AMD EPYC)."]}}